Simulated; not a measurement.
{"formula": "Lu4B3C4", "space_group": "P-1", "property": "optical response and colour of a metal", "method": {"name": "r²SCAN", "program": "dft", "known_error": "In our tests on 21 metals, its reflectance near 633 nm missed the measured one by 4 percentage points in the median, but by 19 to 28 in copper, TiN and AuAl₂, and in an earlier test by 38 in VN."}, "notes": ["The spectrum is that of independent particles, without local fields or spin–orbit coupling. The free electrons' damping isn't calculated, but taken as 0.1 eV. The transitions between bands are smeared by 0.1 eV, and their lifetimes, which would smooth peaks and dips, are left out.", "A reflectance is a flat surface's at normal incidence, and the colour is that of its mirror reflection in daylight. They and ε are means over polarisations. The film is free-standing and has that mean ε, and the sunlight is AM1.5G. The sphere is far smaller than the wavelength, and a value for a range is a mean over photon energy. The dip is the lowest clear local minimum from 390 to 750 nm, and its place is only rough.", "The lowest plasmon is taken as the first energy at which ε₁ rises through zero with an ε₂ under 2, or under 5 if that zero is sharp. The strongest peak of energy loss can lie far higher. Over 8 eV ε₁ often grazes zero, so the plasmon can be many eV wide, and another zero could have counted. Its energy hasn't been tested against measurement.", "The remaining notes are on the crystal's structure and ground state.", "The crystal's structure is within 0.1 Å of space group C2/m."], "values": {"unscreened_plasma_energy_of_free_electrons_eV": 3.52, "least_unscreened_plasma_energy_over_polarisations_eV": 2.24, "polarisation_of_plasmon_and_onset": "in the direction in which the crystal conducts best", "lowest_plasmon_eV": 18.86, "interband_onset_eV": null, "reflectance_percent": {"450 nm": 30, "550 nm": 32, "633 nm": 32, "650 nm": 32}, "permittivity_at_633_nm": {"ε1": 4.7, "ε2": 8.4}, "dip_in_reflectance": {"wavelength_nm": 480, "reflectance_percent": 29}, "interband_ε2": {"0.5 eV": 18, "0.75 eV": 12, "1 eV": 8.2, "1.25 eV": 7.8, "1.5 eV": 8.1, "2 eV": 8.1, "3 eV": 8.5, "5 eV": 6.0}, "colour_CIELAB": {"L*": 63, "a*": 0, "b*": 2, "C*": 2}, "sunlight_absorbed_by_an_opaque_piece_percent": 59, "daylight_through_a_10_nm_film_percent": 46, "width_of_hyperbolic_range_eV": 0.0, "absorption_of_a_small_sphere_in_water_um2_per_um3": {"400 to 700 nm": 15, "700 to 1350 nm": 12}, "mean_interband_ε2_from_800_to_2500_nm": 10}, "structure": {"cell": {"a": 3.396, "b": 3.483, "c": 11.775, "alpha": 92.38, "beta": 98, "gamma": 90.02}, "sites": [["Lu", "2i", 0.1775, 0.9795, 0.3496], ["Lu", "2i", 0.4231, 0.5469, 0.8578], ["B", "1a", 0, 0, 0], ["B", "2i", 0.269, 0.5055, 0.5405], ["C", "2i", 0.0681, 0.9462, 0.1237], ["C", "2i", 0.3315, 0.5234, 0.6692]], "relaxed_in": "r²SCAN", "starting_structure": "a calculated one from the Materials Project"}, "ground_state": {"method": "r²SCAN", "program": "dft", "energy_above_hull_meV_per_atom": 0, "magnetic_order": "none"}, "notes_on_the_results": {"notes": ["The free electrons' plasma energy is 3.52 eV (4.2 along a, 3.8 along b and 2.2 perpendicular to the ab plane). The plasmon is given for light polarised in the direction in which the crystal conducts best. That polarisation's ε₁ first rises through zero at 1.69 eV, but with an ε₂ of 5.1 that is too damped to count as a plasmon. The lowest zero that is sharp, or has little loss, is the plasmon at 18.86 eV.", "For light polarised in the direction in which the crystal conducts best, the ε₂ of the transitions between bands is already over 1 at 0.3 eV, the lowest energy that is looked at, so no onset is given. A clear window, in which it stays under 1 just above the plasmon, is looked for only where the plasmon lies under 5 eV.", "At 633 nm, by axis, ε is 2.3 + 4.8i along a, 3.5 + 7.6i at 5° from b and 8.3 + 13i nearly perpendicular to the ab plane. Depending on the polarisation, the reflectance runs from 24 to 41%, a contrast of 17 points.", "The absorption of a small sphere of it in water has no strong, clear peak between 0.5 and 5 eV, but rises to 45 μm² per μm³ by 5 eV. The sphere's plasmon needs ε₁ near −3.5 and a small ε₂.", "From 0.47 eV to 1.69 eV, ε₁ is negative for one polarisation and positive for another, and that is the widest of several such stretches. But to count as hyperbolic it has to be larger in size than ε₂ in both, and no such range is 0.05 eV wide. Within that stretch it comes nearest at 1.12 eV, where ε is −8.7 + 8.7i along a and 11 + 11i nearly perpendicular to the ab plane."]}, "run_times": {"this_property": ["r²SCAN single point with independent-particle optics (11 atoms, 462 k-points, 65 empty bands): 21 min on 16 vCPUs (AMD EPYC)."]}}